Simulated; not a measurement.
{"series": "on several surfaces: first Ta(NtBu)(NEt₂)₃ binds at X–H and loses NEt₂ as HNEt₂; and in this step H₂O replaces the grafted group's NEt₂ with OH, releasing HNEt₂", "what_changes": "the surface", "about": "These values are gathered from the members' own records, and the series may have further members that aren't given here. A pair of members is compared in the methods that have both. The methods disagree on it if two put it in opposite orders, each by more than any stated margin, and it's otherwise too close to tell if one is within that margin. Signs are counted likewise. A percentage is null where the mean size is within the margin. Agreement between methods doesn't show that they're right.", "quantities": [{"quantity": "the barrier from the lowest earlier minimum on the surface to the saddle, in eV", "methods_and_checks": ["Plane-wave PAW DFT on slabs in the DFT code, with no zero-point terms. A learned potential proposed the structures, r²SCAN+rVV10 converged them, and any other method is a single point on those. This sort of step missed our check against measurements. Against 4 measured apparent activation energies, of silanes with silica's OH and of water with Al–CH₃, with zero-point terms added, r²SCAN+rVV10 was off by 0.27 eV on average (31% of their mean size), and too low in 2. On the same structures the error was 0.26 eV (30%) in HSE06-D3(BJ), 0.28 eV (33%) in rev-vdW-DF2, 0.48 eV (56%) in RPBE. Of 5 differences over 0.3 eV between those cases, r²SCAN+rVV10 had the right sign in 3, and was off by 0.45 eV (55%) on average. One reference was measured in supercritical CO₂, and one is our slope through two measured rates. No barrier of a metal precursor, or on a nitride, was checked. As a rough test of energies, one molecule's ligand exchanges in r²SCAN+rVV10 released this share of a whole cycle's measured heat, which includes the film's condensation: 72% for Al₂O₃. RPBE has no dispersion term, so can put a state that dispersion binds, as it does a large adsorbed molecule, far too high. The methods' agreement is therefore also counted without it."], "members": [{"member": "amorphous InGaZnO₄ with 6.9 OH per nm²", "note": "Its own record lists a doubt. It lies at whichever site of one amorphous patch its own search chose, so a difference from another member can be that of their sites.", "r²SCAN+rVV10": 0.85, "HSE06-D3(BJ)": 0.93, "rev-vdW-DF2": 0.82, "RPBE": 0.75, "ωB97M-V": 0.88}, {"member": "amorphous Ta₂O₅ with 4.7 OH per nm²", "note": "Its own record lists a doubt. It counts from a metastable form of the surface, which other members may not. It lies at whichever site of one amorphous patch its own search chose, so a difference from another member can be that of their sites.", "r²SCAN+rVV10": 0.36, "HSE06-D3(BJ)": 0.39, "rev-vdW-DF2": 0.33, "RPBE": 0.28, "ωB97M-V": 0.42}, {"member": "hydroxylated hexagonal La₂O₃(0001), with 10.0 OH per nm²", "note": "Its own record lists a doubt. It counts from the gas bound at another site.", "r²SCAN+rVV10": 0.24, "HSE06-D3(BJ)": 0.38, "rev-vdW-DF2": 0.28, "RPBE": 0.46, "ωB97M-V": 0.29}, {"member": "hydroxylated monoclinic HfO₂(-111), with 2.3 terminal OH and 2.3 bridging OH per nm²", "note": "Its own record lists a doubt. It counts from the gas bound at another site.", "r²SCAN+rVV10": 1.08, "HSE06-D3(BJ)": 1.15, "rev-vdW-DF2": 0.96, "RPBE": 0.74, "ωB97M-V": 1.25}], "agreement": {"margin": 0.03, "all methods but RPBE": {"on_each_member's_sign": {"agree": 4, "disagree": 0}, "on_each_pair's_order": {"agree": 5, "disagree": 0, "too_close_to_tell": 1}}, "all methods": {"on_each_member's_sign": {"agree": 4, "disagree": 0}, "on_each_pair's_order": {"agree": 4, "disagree": 1, "too_close_to_tell": 1}}, "HSE06-D3(BJ) against r²SCAN+rVV10": {"on_each_member's_sign": {"agree": 4, "disagree": 0}, "on_each_pair's_order": {"agree": 5, "disagree": 0, "too_close_to_tell": 1}, "mean_difference": 0.08, "mean_absolute_difference_as_percent_of_the_mean_size": 12.6, "mean_absolute_difference_in_changes_between_members_as_percent_of_their_mean_size": 11.3}, "rev-vdW-DF2 against r²SCAN+rVV10": {"on_each_member's_sign": {"agree": 4, "disagree": 0}, "on_each_pair's_order": {"agree": 6, "disagree": 0}, "mean_difference": -0.035, "mean_absolute_difference_as_percent_of_the_mean_size": 8.7, "mean_absolute_difference_in_changes_between_members_as_percent_of_their_mean_size": 15.9}, "ωB97M-V against r²SCAN+rVV10": {"on_each_member's_sign": {"agree": 4, "disagree": 0}, "on_each_pair's_order": {"agree": 6, "disagree": 0}, "mean_difference": 0.0775, "mean_absolute_difference_as_percent_of_the_mean_size": 12.3, "mean_absolute_difference_in_changes_between_members_as_percent_of_their_mean_size": 14.3}, "RPBE against r²SCAN+rVV10": {"on_each_member's_sign": {"agree": 4, "disagree": 0}, "on_each_pair's_order": {"agree": 4, "disagree": 1, "too_close_to_tell": 1}, "mean_difference": -0.075, "mean_absolute_difference_as_percent_of_the_mean_size": 29.2, "mean_absolute_difference_in_changes_between_members_as_percent_of_their_mean_size": 56.5}}}, {"quantity": "the largest rise on the whole way from the reactants to the products, any desorption included, in eV", "methods_and_checks": ["Plane-wave PAW DFT on slabs in the DFT code, with no zero-point terms. A learned potential proposed the structures, r²SCAN+rVV10 converged them, and any other method is a single point on those. This sort of step missed our check against measurements. Against 4 measured apparent activation energies, of silanes with silica's OH and of water with Al–CH₃, with zero-point terms added, r²SCAN+rVV10 was off by 0.27 eV on average (31% of their mean size), and too low in 2. On the same structures the error was 0.26 eV (30%) in HSE06-D3(BJ), 0.28 eV (33%) in rev-vdW-DF2, 0.48 eV (56%) in RPBE. Of 5 differences over 0.3 eV between those cases, r²SCAN+rVV10 had the right sign in 3, and was off by 0.45 eV (55%) on average. One reference was measured in supercritical CO₂, and one is our slope through two measured rates. No barrier of a metal precursor, or on a nitride, was checked. As a rough test of energies, one molecule's ligand exchanges in r²SCAN+rVV10 released this share of a whole cycle's measured heat, which includes the film's condensation: 72% for Al₂O₃. RPBE has no dispersion term, so can put a state that dispersion binds, as it does a large adsorbed molecule, far too high. The methods' agreement is therefore also counted without it."], "members": [{"member": "amorphous InGaZnO₄ with 6.9 OH per nm²", "note": "Its own record lists a doubt. It lies at whichever site of one amorphous patch its own search chose, so a difference from another member can be that of their sites.", "r²SCAN+rVV10": 0.85, "HSE06-D3(BJ)": 0.93, "rev-vdW-DF2": 0.82, "RPBE": 0.75, "ωB97M-V": 0.88}, {"member": "amorphous Ta₂O₅ with 4.7 OH per nm²", "note": "Its own record lists a doubt. It counts from a metastable form of the surface, which other members may not. It lies at whichever site of one amorphous patch its own search chose, so a difference from another member can be that of their sites.", "r²SCAN+rVV10": 0.86, "HSE06-D3(BJ)": 0.77, "rev-vdW-DF2": 0.73, "RPBE": 0.28, "ωB97M-V": 0.91}, {"member": "hydroxylated hexagonal La₂O₃(0001), with 10.0 OH per nm²", "note": "Its own record lists a doubt.", "r²SCAN+rVV10": 0.52, "HSE06-D3(BJ)": 0.57, "rev-vdW-DF2": 0.4, "RPBE": 0.46, "ωB97M-V": 0.57}, {"member": "hydroxylated monoclinic HfO₂(-111), with 2.3 terminal OH and 2.3 bridging OH per nm²", "note": "Its own record lists a doubt. It counts from the gas bound at another site.", "r²SCAN+rVV10": 1.08, "HSE06-D3(BJ)": 1.15, "rev-vdW-DF2": 0.96, "RPBE": 0.74, "ωB97M-V": 1.25}], "agreement": {"margin": 0.03, "all methods but RPBE": {"on_each_member's_sign": {"agree": 4, "disagree": 0}, "on_each_pair's_order": {"agree": 5, "disagree": 0, "too_close_to_tell": 1}}, "all methods": {"on_each_member's_sign": {"agree": 4, "disagree": 0}, "on_each_pair's_order": {"agree": 3, "disagree": 1, "too_close_to_tell": 2}}, "HSE06-D3(BJ) against r²SCAN+rVV10": {"on_each_member's_sign": {"agree": 4, "disagree": 0}, "on_each_pair's_order": {"agree": 5, "disagree": 0, "too_close_to_tell": 1}, "mean_difference": 0.0275, "mean_absolute_difference_as_percent_of_the_mean_size": 8.8, "mean_absolute_difference_in_changes_between_members_as_percent_of_their_mean_size": 31.4}, "rev-vdW-DF2 against r²SCAN+rVV10": {"on_each_member's_sign": {"agree": 4, "disagree": 0}, "on_each_pair's_order": {"agree": 5, "disagree": 0, "too_close_to_tell": 1}, "mean_difference": -0.1, "mean_absolute_difference_as_percent_of_the_mean_size": 12.1, "mean_absolute_difference_in_changes_between_members_as_percent_of_their_mean_size": 17.8}, "ωB97M-V against r²SCAN+rVV10": {"on_each_member's_sign": {"agree": 4, "disagree": 0}, "on_each_pair's_order": {"agree": 5, "disagree": 0, "too_close_to_tell": 1}, "mean_difference": 0.075, "mean_absolute_difference_as_percent_of_the_mean_size": 9.1, "mean_absolute_difference_in_changes_between_members_as_percent_of_their_mean_size": 24.9}, "RPBE against r²SCAN+rVV10": {"on_each_member's_sign": {"agree": 4, "disagree": 0}, "on_each_pair's_order": {"agree": 3, "disagree": 1, "too_close_to_tell": 2}, "mean_difference": -0.27, "mean_absolute_difference_as_percent_of_the_mean_size": 32.6, "mean_absolute_difference_in_changes_between_members_as_percent_of_their_mean_size": 106.5}}}, {"quantity": "the saddle's energy from the gas, in eV", "methods_and_checks": ["Plane-wave PAW DFT on slabs in the DFT code, with no zero-point terms. A learned potential proposed the structures, r²SCAN+rVV10 converged them, and any other method is a single point on those. This sort of step missed our check against measurements. Against 4 measured apparent activation energies, of silanes with silica's OH and of water with Al–CH₃, with zero-point terms added, r²SCAN+rVV10 was off by 0.27 eV on average (31% of their mean size), and too low in 2. On the same structures the error was 0.26 eV (30%) in HSE06-D3(BJ), 0.28 eV (33%) in rev-vdW-DF2, 0.48 eV (56%) in RPBE. Of 5 differences over 0.3 eV between those cases, r²SCAN+rVV10 had the right sign in 3, and was off by 0.45 eV (55%) on average. One reference was measured in supercritical CO₂, and one is our slope through two measured rates. No barrier of a metal precursor, or on a nitride, was checked. As a rough test of energies, one molecule's ligand exchanges in r²SCAN+rVV10 released this share of a whole cycle's measured heat, which includes the film's condensation: 72% for Al₂O₃. RPBE has no dispersion term, so can put a state that dispersion binds, as it does a large adsorbed molecule, far too high. The methods' agreement is therefore also counted without it."], "members": [{"member": "amorphous InGaZnO₄ with 6.9 OH per nm²", "note": "Its own record lists a doubt. It lies at whichever site of one amorphous patch its own search chose, so a difference from another member can be that of their sites.", "r²SCAN+rVV10": -0.16, "HSE06-D3(BJ)": -0.01, "rev-vdW-DF2": -0.08, "RPBE": 0.45, "ωB97M-V": -0.04}, {"member": "amorphous Ta₂O₅ with 4.7 OH per nm²", "note": "Its own record lists a doubt. It counts from a metastable form of the surface, which other members may not. It lies at whichever site of one amorphous patch its own search chose, so a difference from another member can be that of their sites.", "r²SCAN+rVV10": -0.41, "HSE06-D3(BJ)": -0.32, "rev-vdW-DF2": -0.36, "RPBE": -0.11, "ωB97M-V": -0.3}, {"member": "hydroxylated hexagonal La₂O₃(0001), with 10.0 OH per nm²", "note": "Its own record lists a doubt.", "r²SCAN+rVV10": -0.61, "HSE06-D3(BJ)": -0.45, "rev-vdW-DF2": -0.48, "RPBE": 0.25, "ωB97M-V": -0.46}, {"member": "hydroxylated monoclinic HfO₂(-111), with 2.3 terminal OH and 2.3 bridging OH per nm²", "note": "Its own record lists a doubt.", "r²SCAN+rVV10": -0.19, "HSE06-D3(BJ)": -0.01, "rev-vdW-DF2": -0.13, "RPBE": 0.25, "ωB97M-V": -0.01}], "agreement": {"margin": 0.03, "all methods but RPBE": {"on_each_member's_sign": {"agree": 2, "disagree": 0, "too_close_to_tell": 2}, "on_each_pair's_order": {"agree": 5, "disagree": 0, "too_close_to_tell": 1}}, "all methods": {"on_each_member's_sign": {"agree": 1, "disagree": 3}, "on_each_pair's_order": {"agree": 3, "disagree": 1, "too_close_to_tell": 2}}, "HSE06-D3(BJ) against r²SCAN+rVV10": {"on_each_member's_sign": {"agree": 2, "disagree": 0, "too_close_to_tell": 2}, "on_each_pair's_order": {"agree": 5, "disagree": 0, "too_close_to_tell": 1}, "mean_difference": 0.145, "mean_absolute_difference_as_percent_of_the_mean_size": 42.3, "mean_absolute_difference_in_changes_between_members_as_percent_of_their_mean_size": 17.8}, "rev-vdW-DF2 against r²SCAN+rVV10": {"on_each_member's_sign": {"agree": 4, "disagree": 0}, "on_each_pair's_order": {"agree": 5, "disagree": 0, "too_close_to_tell": 1}, "mean_difference": 0.08, "mean_absolute_difference_as_percent_of_the_mean_size": 23.4, "mean_absolute_difference_in_changes_between_members_as_percent_of_their_mean_size": 16.6}, "ωB97M-V against r²SCAN+rVV10": {"on_each_member's_sign": {"agree": 3, "disagree": 0, "too_close_to_tell": 1}, "on_each_pair's_order": {"agree": 5, "disagree": 0, "too_close_to_tell": 1}, "mean_difference": 0.14, "mean_absolute_difference_as_percent_of_the_mean_size": 40.9, "mean_absolute_difference_in_changes_between_members_as_percent_of_their_mean_size": 15.3}, "RPBE against r²SCAN+rVV10": {"on_each_member's_sign": {"agree": 1, "disagree": 3}, "on_each_pair's_order": {"agree": 3, "disagree": 1, "too_close_to_tell": 2}, "mean_difference": 0.552, "mean_absolute_difference_as_percent_of_the_mean_size": 161.3, "mean_absolute_difference_in_changes_between_members_as_percent_of_their_mean_size": 117.8}}}, {"quantity": "the adsorption energy, in eV", "methods_and_checks": ["Plane-wave PAW DFT on slabs in the DFT code, with no zero-point terms. A learned potential proposed the structures, r²SCAN+rVV10 converged them, and any other method is a single point on those. This sort of step missed our check against measurements. Against 4 measured apparent activation energies, of silanes with silica's OH and of water with Al–CH₃, with zero-point terms added, r²SCAN+rVV10 was off by 0.27 eV on average (31% of their mean size), and too low in 2. On the same structures the error was 0.26 eV (30%) in HSE06-D3(BJ), 0.28 eV (33%) in rev-vdW-DF2, 0.48 eV (56%) in RPBE. Of 5 differences over 0.3 eV between those cases, r²SCAN+rVV10 had the right sign in 3, and was off by 0.45 eV (55%) on average. One reference was measured in supercritical CO₂, and one is our slope through two measured rates. No barrier of a metal precursor, or on a nitride, was checked. As a rough test of energies, one molecule's ligand exchanges in r²SCAN+rVV10 released this share of a whole cycle's measured heat, which includes the film's condensation: 72% for Al₂O₃. RPBE has no dispersion term, so can put a state that dispersion binds, as it does a large adsorbed molecule, far too high. The methods' agreement is therefore also counted without it."], "members": [{"member": "amorphous InGaZnO₄ with 6.9 OH per nm²", "note": "Its own record lists a doubt. It lies at whichever site of one amorphous patch its own search chose, so a difference from another member can be that of their sites.", "r²SCAN+rVV10": -1.01, "HSE06-D3(BJ)": -0.95, "rev-vdW-DF2": -0.9, "RPBE": -0.3, "ωB97M-V": -0.92}, {"member": "amorphous Ta₂O₅ with 4.7 OH per nm²", "note": "Its own record lists a doubt. It counts from a metastable form of the surface, which other members may not. It lies at whichever site of one amorphous patch its own search chose, so a difference from another member can be that of their sites.", "r²SCAN+rVV10": -0.78, "HSE06-D3(BJ)": -0.71, "rev-vdW-DF2": -0.69, "RPBE": -0.39, "ωB97M-V": -0.72}, {"member": "hydroxylated hexagonal La₂O₃(0001), with 10.0 OH per nm²", "note": "Its own record lists a doubt. In its adsorbed state a bond of the surface's own has already changed.", "r²SCAN+rVV10": -0.85, "HSE06-D3(BJ)": -0.83, "rev-vdW-DF2": -0.75, "RPBE": -0.21, "ωB97M-V": -0.75}, {"member": "hydroxylated monoclinic HfO₂(-111), with 2.3 terminal OH and 2.3 bridging OH per nm²", "note": "Its own record lists a doubt.", "r²SCAN+rVV10": -1.27, "HSE06-D3(BJ)": -1.17, "rev-vdW-DF2": -1.09, "RPBE": -0.49, "ωB97M-V": -1.26}], "agreement": {"margin": 0.03, "all methods but RPBE": {"on_each_member's_sign": {"agree": 4, "disagree": 0}, "on_each_pair's_order": {"agree": 5, "disagree": 0, "too_close_to_tell": 1}}, "all methods": {"on_each_member's_sign": {"agree": 4, "disagree": 0}, "on_each_pair's_order": {"agree": 4, "disagree": 2}}, "HSE06-D3(BJ) against r²SCAN+rVV10": {"on_each_member's_sign": {"agree": 4, "disagree": 0}, "on_each_pair's_order": {"agree": 6, "disagree": 0}, "mean_difference": 0.0625, "mean_absolute_difference_as_percent_of_the_mean_size": 6.4, "mean_absolute_difference_in_changes_between_members_as_percent_of_their_mean_size": 15.3}, "rev-vdW-DF2 against r²SCAN+rVV10": {"on_each_member's_sign": {"agree": 4, "disagree": 0}, "on_each_pair's_order": {"agree": 6, "disagree": 0}, "mean_difference": 0.12, "mean_absolute_difference_as_percent_of_the_mean_size": 12.3, "mean_absolute_difference_in_changes_between_members_as_percent_of_their_mean_size": 17.2}, "ωB97M-V against r²SCAN+rVV10": {"on_each_member's_sign": {"agree": 4, "disagree": 0}, "on_each_pair's_order": {"agree": 5, "disagree": 0, "too_close_to_tell": 1}, "mean_difference": 0.065, "mean_absolute_difference_as_percent_of_the_mean_size": 6.6, "mean_absolute_difference_in_changes_between_members_as_percent_of_their_mean_size": 18.4}, "RPBE against r²SCAN+rVV10": {"on_each_member's_sign": {"agree": 4, "disagree": 0}, "on_each_pair's_order": {"agree": 4, "disagree": 2}, "mean_difference": 0.63, "mean_absolute_difference_as_percent_of_the_mean_size": 64.5, "mean_absolute_difference_in_changes_between_members_as_percent_of_their_mean_size": 76.1}}}, {"quantity": "the reaction energy, in eV", "methods_and_checks": ["Plane-wave PAW DFT on slabs in the DFT code, with no zero-point terms. A learned potential proposed the structures, r²SCAN+rVV10 converged them, and any other method is a single point on those. This sort of step missed our check against measurements. Against 4 measured apparent activation energies, of silanes with silica's OH and of water with Al–CH₃, with zero-point terms added, r²SCAN+rVV10 was off by 0.27 eV on average (31% of their mean size), and too low in 2. On the same structures the error was 0.26 eV (30%) in HSE06-D3(BJ), 0.28 eV (33%) in rev-vdW-DF2, 0.48 eV (56%) in RPBE. Of 5 differences over 0.3 eV between those cases, r²SCAN+rVV10 had the right sign in 3, and was off by 0.45 eV (55%) on average. One reference was measured in supercritical CO₂, and one is our slope through two measured rates. No barrier of a metal precursor, or on a nitride, was checked. As a rough test of energies, one molecule's ligand exchanges in r²SCAN+rVV10 released this share of a whole cycle's measured heat, which includes the film's condensation: 72% for Al₂O₃. RPBE has no dispersion term, so can put a state that dispersion binds, as it does a large adsorbed molecule, far too high. The methods' agreement is therefore also counted without it."], "members": [{"member": "amorphous InGaZnO₄ with 6.9 OH per nm²", "note": "Its own record lists a doubt. In RPBE another of its products lies lower. It lies at whichever site of one amorphous patch its own search chose, so a difference from another member can be that of their sites.", "r²SCAN+rVV10": -0.41, "HSE06-D3(BJ)": -0.38, "rev-vdW-DF2": -0.25, "RPBE": -0.83, "ωB97M-V": -0.3}, {"member": "amorphous Ta₂O₅ with 4.7 OH per nm²", "note": "Its own record lists a doubt. It counts from a metastable form of the surface, which other members may not. It lies at whichever site of one amorphous patch its own search chose, so a difference from another member can be that of their sites.", "r²SCAN+rVV10": -0.38, "HSE06-D3(BJ)": -0.34, "rev-vdW-DF2": -0.38, "RPBE": -1.0, "ωB97M-V": -0.35}, {"member": "hydroxylated hexagonal La₂O₃(0001), with 10.0 OH per nm²", "note": "Its own record lists a doubt.", "r²SCAN+rVV10": -0.59, "HSE06-D3(BJ)": -0.47, "rev-vdW-DF2": -0.59, "RPBE": -1.46, "ωB97M-V": -0.52}, {"member": "hydroxylated monoclinic HfO₂(-111), with 2.3 terminal OH and 2.3 bridging OH per nm²", "note": "Its own record lists a doubt.", "r²SCAN+rVV10": -1.03, "HSE06-D3(BJ)": -0.91, "rev-vdW-DF2": -1.04, "RPBE": -2.31, "ωB97M-V": -0.9}], "agreement": {"margin": 0.03, "all methods but RPBE": {"on_each_member's_sign": {"agree": 4, "disagree": 0}, "on_each_pair's_order": {"agree": 5, "disagree": 1}}, "all methods": {"on_each_member's_sign": {"agree": 4, "disagree": 0}, "on_each_pair's_order": {"agree": 5, "disagree": 1}}, "HSE06-D3(BJ) against r²SCAN+rVV10": {"on_each_member's_sign": {"agree": 4, "disagree": 0}, "on_each_pair's_order": {"agree": 5, "disagree": 0, "too_close_to_tell": 1}, "mean_difference": 0.0775, "mean_absolute_difference_as_percent_of_the_mean_size": 12.9, "mean_absolute_difference_in_changes_between_members_as_percent_of_their_mean_size": 16.4}, "rev-vdW-DF2 against r²SCAN+rVV10": {"on_each_member's_sign": {"agree": 4, "disagree": 0}, "on_each_pair's_order": {"agree": 5, "disagree": 0, "too_close_to_tell": 1}, "mean_difference": 0.0375, "mean_absolute_difference_as_percent_of_the_mean_size": 7.1, "mean_absolute_difference_in_changes_between_members_as_percent_of_their_mean_size": 23.9}, "ωB97M-V against r²SCAN+rVV10": {"on_each_member's_sign": {"agree": 4, "disagree": 0}, "on_each_pair's_order": {"agree": 5, "disagree": 0, "too_close_to_tell": 1}, "mean_difference": 0.085, "mean_absolute_difference_as_percent_of_the_mean_size": 14.1, "mean_absolute_difference_in_changes_between_members_as_percent_of_their_mean_size": 16.0}, "RPBE against r²SCAN+rVV10": {"on_each_member's_sign": {"agree": 4, "disagree": 0}, "on_each_pair's_order": {"agree": 5, "disagree": 0, "too_close_to_tell": 1}, "mean_difference": -0.797, "mean_absolute_difference_as_percent_of_the_mean_size": 132.4, "mean_absolute_difference_in_changes_between_members_as_percent_of_their_mean_size": 132.9}}}]}